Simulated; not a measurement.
{"material": "I4/mmm In(101) on Pm-3m ZrIr₃(111)", "family": "joints between two conductors", "design": {"substrate": "ZrIr3", "film": "In", "fit": 1}, "method": "One abrupt interface between two stoichiometric slabs in vacuum, at 0 K, with the film strained to the substrate. Indices are on the axes of each space group's standard setting. Each crystal was relaxed beforehand in r²SCAN+rVV10 in VASP. The learned potential PET-MAD ranked its faces and endings, and with D3 chose the arrangement, and but for magnetic metals and some other magnets set the film's thinning and inner displacements and each slab's far face, which DFT holds as they are. r²SCAN+rVV10 in our DFT code (PAW, 480 eV, dipole correction) relaxed up to 6 Å on each side of the interface, and the same atoms of each slab alone, for up to three pairs of endings. The values are those of the pair with the highest work of separation less the cost of its two cuts, which is the potential's less what the bare slabs gain in DFT.", "check_against_measurements": {"summary": "The works were compared with published values for 30 pairs. The 6 pairs of solid elements, whose values rest on estimated surface energies, were 0.27 J/m² off (root mean square), but the 24 of a metal on a carbide, nitride or boride, mostly measured as liquid drops and then raised by 28% (the median by which the solid metals' calculated surface energies exceed their liquids' measured surface tensions), were 1.3 J/m² too high on average, and their differences hardly beat predicting none (1.15 against 1.26 J/m²). The work functions of 41 faces, nearly all of elements, were 0.31 eV off, and 0.11 eV too low on average. Works between other compounds, and the distance, are unchecked. About a fifth of the library was added after this comparison: most of its magnets, ordered alloys and semimetals, every crystal of over 24 atoms, and those with Pr, Nd or a noble gas.", "properties": {"work of separation": {"bar": "missed, with an error in a change of 1.18 J/m², against a bar of 0.45 and 1.44 for predicting no change", "least_change_taken_as_resolved": "1.45 J/m²"}, "contact potential": {"bar": "missed, with an error in a change of 0.41 eV, against a bar of 0.30 and 0.82 for predicting no change", "least_change_taken_as_resolved": "0.45 eV"}}}, "warnings": ["Nothing tests how far the two crystals would react in time, or whether this interface could be grown. Other faces, endings or oxygen contents can give very different values."], "caution": "Some of these results are doubtful; see the notes after them.", "substrate": {"formula": "ZrIr3", "space_group": "Pm-3m", "face": "(111)", "cells_in_the_ending": 1, "outer_planes_before_relaxing": "ZrIr₃, ZrIr₃ at 2.3 Å", "on_the_relaxed_bare_face": "each element's outermost atom lies at a depth of 0.0 Å for Zr and 0.1 Å for Ir", "bare_work_function_eV": 4.79}, "film": {"formula": "In", "space_group": "I4/mmm", "face": "(101)", "cells_in_the_ending": 1, "outer_planes_before_relaxing": "In, In at 2.7 Å", "note": "The lattice lengths are the unstrained crystal's, and the bare levels the strained film's.", "bare_work_function_eV": 3.97}, "fit": "3 cells of In(101) on 1 of ZrIr₃(111), with [13-1] along [10-1], in 26.9 Å² and 39 atoms; the film is strained by −2.6% and −3.3% in the plane and +4.8% along its normal", "values": {"work_of_separation_J_per_m2": 2.91, "shortest_distance_across_A": 2.76, "contact_potential_eV": -0.82}, "standard_errors": {}, "definitions": {"work_of_separation_J_per_m2": "The energy to part the interface into two relaxed slabs, with the film still strained.", "shortest_distance_across_A": "The shortest distance between an atom of the substrate and one of the film.", "contact_potential_eV": "The film's work function less the substrate's, on the bare faces that join."}, "search": ["the learned potential PET-MAD, with D3's dispersion, relaxed 32 placings, and has a work of separation of 3.03 J/m² for this one", "ZrIr₃ ends, before relaxing and in one cell of its face, in ZrIr₃, ZrIr₃ at 2.3 Å"], "other_endings": [], "bonding": "shortest distance across 2.76 Å (In–Ir, the film's atom first); contacts within 1.17 times their covalent radii and 0.7 Å of both atoms' shortest: In–Ir 22.3 per nm² at 2.76 Å, In–Zr 3.7 per nm² at 3.14 Å", "structure": {"cell_A": [[5.576, 0.0, 0.0], [-2.788, 4.829, 0.0], [0.0, 0.0, 38.4]], "symbols": "Zr Ir Ir Ir Zr Ir Ir Ir Zr Ir Ir Ir Zr Ir Ir Ir Zr Ir Ir Ir Zr Ir Ir Ir In In In In In In In In In In In In In In In", "substrate_atoms": 24, "positions_from_the_learned_potential_A": [[2.79, 1.61, 6.53], [-1.4, 4.02, 6.53], [0.0, 1.61, 6.53], [1.39, 4.02, 6.53], [-0.0, 3.22, 8.73], [4.18, 0.81, 8.74], [2.79, 3.21, 8.74], [1.4, 0.81, 8.74], [-0.0, 0.0, 11.02], [1.39, 2.41, 11.02], [2.79, 0.0, 11.02], [-1.39, 2.41, 11.02], [2.78, 1.61, 13.28], [-1.4, 4.02, 13.3], [-0.0, 1.61, 13.3], [1.39, 4.03, 13.3], [-0.0, 3.22, 15.56], [4.19, 0.8, 15.57], [2.79, 3.23, 15.57], [1.39, 0.8, 15.57], [2.79, 4.83, 17.83], [1.41, 2.41, 17.81], [2.79, 0.01, 17.81], [4.17, 2.41, 17.81], [0.07, 3.23, 31.87], [-1.8, 3.23, 29.09], [-0.88, 1.65, 26.3], [0.02, 3.22, 23.06], [0.01, 0.01, 20.97], [0.07, 0.01, 31.87], [3.77, 0.02, 29.09], [1.9, 3.26, 26.3], [0.03, 0.0, 23.83], [2.79, 1.61, 20.07], [2.86, 1.62, 31.87], [0.99, 1.62, 29.09], [1.9, 0.04, 26.3], [2.81, 1.61, 23.11], [0.0, 3.22, 20.05]], "relaxed_positions_A": [[2.79, 1.61, 6.53], [-1.4, 4.02, 6.53], [0.0, 1.61, 6.53], [1.39, 4.02, 6.53], [-0.0, 3.22, 8.73], [4.18, 0.81, 8.74], [2.79, 3.21, 8.74], [1.4, 0.81, 8.74], [0.0, 0.0, 11.02], [1.39, 2.41, 11.02], [2.79, 0.0, 11.02], [-1.39, 2.41, 11.02], [2.79, 1.61, 13.29], [-1.39, 4.02, 13.3], [0.0, 1.61, 13.3], [1.4, 4.02, 13.3], [0.0, 3.22, 15.56], [4.2, 0.8, 15.58], [2.79, 3.24, 15.58], [1.38, 0.79, 15.58], [2.79, 4.83, 17.83], [1.41, 2.4, 17.81], [2.79, 0.01, 17.81], [4.18, 2.41, 17.81], [0.08, 3.23, 31.9], [-1.79, 3.24, 29.11], [-0.88, 1.65, 26.32], [0.02, 3.21, 23.1], [0.01, -0.01, 20.97], [0.08, 0.01, 31.9], [3.78, 0.02, 29.11], [1.91, 3.26, 26.32], [0.03, 0.0, 23.84], [2.79, 1.61, 20.06], [2.87, 1.62, 31.9], [0.99, 1.63, 29.11], [1.91, 0.04, 26.32], [2.83, 1.6, 23.16], [0.01, 3.21, 20.05]], "largest_force_eV_per_A": 0.024}, "notes_on_the_results": {"warnings": ["The joined cell has rearranged, moving an atom of In in In by 1.9 Å, and another search could end elsewhere.", "The calculated cell of In differs in shape from its measured one by over 5%, so the fit and the strains may not be the real crystal's.", "In the joined cell, through much of the slab of In, some distances between neighbours have changed by about 0.3 Å beyond any strain, so it may no longer have the structure that is named."]}, "run_times": ["structure search with the learned potential PET-MAD and D3 (39 atoms): 143 s on 16 vCPUs (Intel Xeon).", "r²SCAN+rVV10 relaxation of a slab in our DFT code, 3 runs (15 to 39 atoms): 17 to 71 s each on 16 vCPUs (AMD EPYC).", "r²SCAN+rVV10 single point of a slab in our DFT code, 3 runs (15 to 39 atoms): 17 to 134 s each on 16 vCPUs (AMD EPYC, Intel Xeon)."]}